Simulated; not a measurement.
{"formula": "Ba7SbS5", "space_group": "Cmcm", "property": "band gap", "method": {"name": "HSE06, without phonons or spin–orbit coupling", "program": "dft", "known_error": "In our tests HSE06 left no gap in two magnets that are measured to have one of about 1 eV or more."}, "notes": ["The calculation keeps the crystal's symmetry, so it could miss a gap that needs orbitals or charges to order, or atoms to pair.", "The remaining notes are on the crystal's structure and ground state.", "r²SCAN+rVV10 can give a metal moments that are too large, or that the real one lacks, and can choose the wrong order."], "caution": "The crystal's structure or ground state is in some doubt; see the notes after the results.", "structure": {"cell": {"a": 4.623, "b": 14.902, "c": 26.833}, "sites": [["Ba", "4c", 0, 0.4671, 0.25], ["Ba", "8f", 0, 0.0913, 0.608], ["Ba", "8f", 0, 0.1785, 0.1749], ["Ba", "8f", 0, 0.3644, 0.5346], ["Sb", "4c", 0, 0.7948, 0.25], ["S", "4a", 0, 0, 0], ["S", "8f", 0, 0.2724, 0.0719], ["S", "8f", 0, 0.4577, 0.64]], "relaxed_in": "r²SCAN+rVV10", "starting_structure": "a calculated one from the Alexandria database"}, "values": {"band_gap_eV": 0.0}, "ground_state": {"method": "r²SCAN+rVV10", "program": "dft", "energy_above_hull_meV_per_atom": 27, "band_gap_eV": 0.0, "band_gap_with_spin_orbit_eV": 0.0, "magnetic_order": "ferromagnetic", "kind_of_order_is_decided_in_this_method": false}, "notes_on_the_results": {"notes": ["The bands touch, cross or nearly do, so any gap is under 0.05 eV.", "The band edges aren't followed once the gap has closed, so how far the bands overlap or have crossed is unknown.", "It isn't counted as a half-metal in HSE06: the majority spin has a gap of 0.08 eV, but the Fermi level lies at or beyond its lower edge.", "The remaining notes are on the crystal's structure and ground state.", "The magnetic order is undecided, since a rougher run with opposed spins, which are slight within the atomic spheres, ended near or below parallel spins and wasn't followed up.", "The ground state's bands, in r²SCAN+rVV10, touch or overlap only slightly, and that functional can close a real gap."]}, "run_times": {"this_property": ["HSE06 single point with band energies (26 atoms, 12 k-points, bands at 8 k-points, spin-polarised): 64 s on 32 vCPUs (AMD EPYC)."]}}